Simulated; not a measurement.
{"material": "amorphous SiO₂/largely crystalline HfO₂ with an oxide layer of 75% Al and 25% Zr", "family": "dipole layers between amorphous silica and largely crystalline hafnia", "design": {"dopant": "Al", "codopant": "Zr", "share": 25}, "added_cations_1e14_per_cm2": {"Al": 5.44, "Zr": 1.81}, "method": "Learned potentials made this structure. NEP89 quenched the two films, and PET-MAD relaxed them, and then, with every mass set to 25 u, melted the middle of the stack at 5000 K, held it at 3200 K for 4.5 ps, cooled it to 1400 K in 9 ps and then to 100 K, and relaxed it. r²SCAN at 500 eV (PAW, Γ point, dipole correction) then relaxed it for up to 12 steps, towards 0.12 eV/Å. Atoms tagged 0 stayed where the potentials put them, and those tagged 2 moved as one body. The undoped stacks' and crystalline oxides' values were calculated beforehand in the DFT code, with the same PAW files. A threshold shift is the vacuum step of a blank, which is the same stack with a layer of HfO₂, less this stack's.", "check_against_measurements": "This method missed its check: for six elements, differences between mean shifts were 0.32 V off, where 0.25 was allowed and predicting no change gives 0.44. That supports a large change's direction, and not its size. The other quantities are unchecked. Measured with Al alone, in other stacks: +40 mV for each 10¹⁴/cm² (Suarez-Segovia et al., IEEE Electron Device Letters), and +0.12 V for 0.56 nm of its oxide (Zheng et al., IEEE Transactions on Electron Devices, 2022). No measured shift was compared for Zr.", "limits": "There is no silicon channel, gate metal or fixed charge, and the layer was put at the interface by hand. The potentials have no explicit long-range electrostatics. PET-MAD's energies favour large dipoles more than r²SCAN's do, so it probably exaggerates differences between layers. The slab's free faces can set its gap. The melt's height is fixed by an assumed volume for each oxide, which the added thickness mostly repeats.", "note": "This is one small glass. Its step scatters from glass to glass by 0.6 to 1.2 V, depending on the layer, so only the mean of many is a prediction. A state's shares are as the DFT code divides it among the atoms, and another division would give other shares.", "zero_of_the_shifts": "The blank only adds HfO₂ to HfO₂, which should shift nothing, yet its vacuum step lies 0.26 ± 0.05 V from that of the stack with no layer, for an unknown cause. So the zero of these shifts is unsure by about that much, and those from the blank were mostly more negative than the measured ones.", "threshold_shift_of_all_cells_V": {"mean": 0.137, "standard_error": 0.077, "cells": 126, "mean_from_the_stack_with_no_layer": 0.397}, "r2SCAN": {"vacuum_step_hafnia_less_silica_eV": -0.146, "slab_gap_eV": 3.791, "highest_filled_state_shares": {"O": 0.96, "Si": 0.0, "Hf": 0.04, "Al": 0.0, "Zr": 0.0}, "lowest_empty_state_shares": {"O": 0.4, "Si": 0.02, "Hf": 0.25, "Al": 0.03, "Zr": 0.3}, "threshold_shift_V": -1.679, "largest_force_left_eV_per_angstrom": 0.205, "dopants": {"Al": {"effective_coordination_number": 4.23, "oxygen_bond_angstrom": 1.796, "share_of_its_oxygens_on_Si": 0.4, "share_of_its_oxygens_on_Hf": 0.55}, "Zr": {"effective_coordination_number": 5.09, "oxygen_bond_angstrom": 2.073, "share_of_its_oxygens_on_Si": 0.18, "share_of_its_oxygens_on_Hf": 0.82}}, "Si_O_Si_bridges": 43, "oxygens_on_one_Si": 10, "O_O_bonds": 0}, "structure_from_the_learned_potentials": {"cell_angstrom": [10.5, 10.5, 29.0], "elements": "O Si O O O O O O Si Si O O O Si O O O Si O O Si O O O Si Si O Si Si Si Si O O O O O O Si Si O Si O Si O O O O O Si Si O O O Si O O O Si O O Si O Si O O Si Si O O O O O Hf O O O Hf O O O O O O O O O Hf O Hf O O O O O O O Hf O O O O O Hf O Hf O O O Hf O Hf Hf Hf O O O Hf O Hf Hf O O O Hf Hf O Hf O Hf O O Hf O O O Hf O Hf Hf Hf O Hf O O O O O O Al Al Al O O Zr O O Al O O Zr O Al Al O O", "tags": "110000110001111101010001101100011000100010010101110001001001010101101000212111222211222212122122111221111212222212121111211221222122111112122111111111111111111111111", "positions_angstrom": [[9.57, 4.742, 12.849], [0.812, 1.201, 9.526], [7.84, 9.416, 5.896], [8.157, 5.403, 7.686], [1.144, 0.239, 6.143], [3.814, 4.537, 5.884], [6.608, 8.94, 10.669], [6.515, 0.88, 9.998], [5.002, 1.686, 6.419], [2.759, 5.348, 6.846], [5.724, 2.92, 5.673], [3.22, 0.22, 12.336], [4.235, 9.833, 10.016], [2.94, 9.903, 11.01], [7.438, 3.573, 11.848], [7.466, 6.082, 11.814], [7.448, 3.324, 9.194], [8.496, 4.802, 11.679], [1.737, 1.59, 8.265], [2.178, 8.487, 11.426], [8.158, 5.497, 6.058], [0.932, 2.723, 5.945], [3.029, 6.828, 6.265], [9.158, 4.866, 10.177], [0.293, 0.726, 13.826], [9.995, 9.21, 8.949], [10.102, 8.637, 10.489], [1.622, 2.917, 11.976], [6.322, 9.556, 6.462], [4.019, 7.942, 6.881], [8.679, 4.283, 8.736], [5.361, 5.894, 10.204], [0.108, 7.457, 12.844], [1.177, 5.092, 6.745], [6.14, 9.698, 8.08], [0.122, 8.522, 5.9], [0.293, 9.952, 12.778], [4.744, 5.787, 8.743], [5.435, 4.437, 6.127], [9.903, 0.354, 8.998], [5.862, 6.206, 11.706], [5.652, 0.36, 5.802], [0.051, 3.935, 6.523], [5.619, 2.354, 13.131], [9.838, 3.474, 7.918], [5.262, 3.044, 10.446], [8.956, 8.503, 7.936], [1.676, 0.113, 10.308], [0.6, 8.655, 11.8], [6.197, 2.309, 9.318], [4.578, 7.365, 8.317], [5.369, 8.294, 6.049], [9.338, 4.465, 5.569], [6.416, 8.92, 12.31], [8.583, 6.984, 5.658], [2.973, 9.179, 6.79], [0.858, 2.507, 10.561], [1.333, 9.26, 6.747], [5.412, 1.902, 7.964], [5.127, 4.862, 12.456], [9.041, 8.372, 6.314], [5.749, 10.19, 12.966], [1.845, 1.586, 6.646], [7.838, 8.711, 12.984], [5.596, 4.886, 7.69], [5.842, 3.377, 11.917], [5.839, 9.934, 9.655], [3.397, 1.702, 6.236], [7.995, 6.775, 16.977], [3.217, 5.222, 8.429], [0.969, 8.95, 8.304], [6.674, 5.241, 5.429], [6.431, 7.691, 23.145], [0.871, 2.05, 13.114], [10.387, 5.952, 23.518], [3.432, 9.236, 19.845], [5.728, 2.952, 15.24], [9.264, 0.965, 14.293], [2.329, 9.449, 23.566], [5.134, 9.44, 23.515], [2.647, 4.193, 21.742], [10.428, 4.204, 21.555], [4.288, 8.935, 15.293], [2.44, 8.393, 17.056], [2.329, 5.943, 23.559], [7.903, 0.694, 21.754], [6.429, 0.692, 23.142], [7.575, 9.445, 23.571], [2.745, 2.608, 16.005], [10.434, 0.696, 21.558], [6.706, 1.272, 15.812], [10.379, 2.456, 23.509], [2.653, 0.694, 21.75], [7.185, 4.204, 15.237], [5.184, 7.686, 21.556], [7.906, 7.698, 21.76], [1.187, 5.057, 17.362], [1.304, 6.573, 18.955], [0.518, 6.435, 15.94], [5.177, 4.19, 21.549], [2.323, 2.448, 23.56], [2.94, 0.698, 17.11], [3.506, 0.613, 19.133], [1.291, 0.214, 18.882], [3.775, 7.078, 15.654], [10.436, 7.71, 21.566], [9.536, 8.933, 15.272], [7.9, 4.2, 21.748], [3.767, 5.943, 22.032], [7.57, 2.445, 23.56], [9.018, 5.948, 22.044], [1.18, 4.197, 23.138], [3.327, 7.44, 18.818], [5.182, 0.687, 21.554], [1.196, 0.549, 15.205], [5.132, 5.936, 23.51], [9.939, 0.678, 19.395], [8.996, 2.418, 19.827], [10.168, 7.564, 19.49], [8.404, 4.264, 19.207], [5.128, 2.444, 23.507], [5.02, 7.768, 17.83], [4.187, 1.267, 14.926], [1.185, 7.698, 23.148], [1.18, 0.697, 23.143], [3.898, 5.774, 19.794], [3.769, 9.444, 22.037], [7.575, 5.941, 23.569], [9.013, 2.449, 22.035], [5.19, 0.261, 18.277], [10.385, 9.456, 23.529], [3.764, 2.444, 22.03], [2.812, 6.135, 14.096], [1.24, 4.011, 15.433], [9.239, 9.418, 19.911], [8.396, 0.15, 15.857], [9.624, 0.563, 17.37], [6.425, 4.193, 23.137], [1.207, 9.933, 16.948], [9.022, 9.449, 22.049], [2.654, 7.696, 21.753], [4.499, 4.087, 18.808], [2.268, 3.418, 17.793], [8.903, 6.103, 19.892], [3.886, 2.479, 19.836], [5.438, 7.556, 12.446], [3.231, 2.921, 12.214], [10.242, 8.403, 17.665], [7.442, 5.859, 15.447], [3.329, 4.552, 13.218], [6.468, 7.711, 16.922], [6.932, 9.313, 16.422], [6.497, 4.264, 18.711], [5.042, 10.434, 16.337], [3.879, 3.808, 14.729], [5.844, 6.656, 15.558], [9.178, 8.062, 13.739], [8.868, 6.555, 14.647], [9.814, 4.5, 17.875], [0.528, 5.486, 14.032], [4.65, 3.036, 16.971], [9.576, 7.437, 16.303], [4.519, 0.896, 13.202], [1.592, 4.535, 12.494], [3.239, 5.845, 17.215]]}, "structure_after_r2SCAN": {"cell_angstrom": [10.5, 10.5, 29.0], "elements": "O Si O O O O O O Si Si O O O Si O O O Si O O Si O O O Si Si O Si Si Si Si O O O O O O Si Si O Si O Si O O O O O Si Si O O O Si O O O Si O O Si O Si O O Si Si O O O O O Hf O O O Hf O O O O O O O O O Hf O Hf O O O O O O O Hf O O O O O Hf O Hf O O O Hf O Hf Hf Hf O O O Hf O Hf Hf O O O Hf Hf O Hf O Hf O O Hf O O O Hf O Hf Hf Hf O Hf O O O O O O Al Al Al O O Zr O O Al O O Zr O Al Al O O", "tags": "110000110001111101010001101100011000100010010101110001001001010101101000212111222211222212122122111221111212222212121111211221222122111112122111111111111111111111111", "positions_angstrom": [[9.567, 4.565, 12.782], [0.821, 1.122, 9.494], [7.84, 9.416, 5.896], [8.157, 5.403, 7.686], [1.144, 0.239, 6.143], [3.814, 4.537, 5.884], [6.616, 8.876, 10.661], [6.503, 0.835, 9.986], [5.002, 1.686, 6.419], [2.759, 5.348, 6.846], [5.724, 2.92, 5.673], [3.052, -0.229, 12.388], [4.214, 9.717, 10.011], [2.857, 9.659, 10.956], [7.438, 3.458, 11.843], [7.426, 5.973, 11.843], [7.448, 3.324, 9.194], [8.469, 4.702, 11.656], [1.737, 1.59, 8.265], [2.022, 8.238, 11.2], [8.158, 5.497, 6.058], [0.932, 2.723, 5.945], [3.029, 6.828, 6.265], [9.141, 4.863, 10.173], [0.098, 0.491, 13.695], [9.995, 9.21, 8.949], [9.977, 8.55, 10.425], [1.598, 2.6, 11.924], [6.322, 9.556, 6.462], [4.019, 7.942, 6.881], [8.679, 4.283, 8.736], [5.346, 5.832, 10.208], [-0.089, 7.21, 12.674], [1.177, 5.092, 6.745], [6.14, 9.698, 8.08], [0.122, 8.522, 5.9], [0.229, 9.714, 12.682], [4.744, 5.787, 8.743], [5.435, 4.437, 6.127], [9.903, 0.354, 8.998], [5.814, 6.103, 11.726], [5.652, 0.36, 5.802], [0.051, 3.935, 6.523], [5.541, 2.227, 13.118], [9.838, 3.474, 7.918], [5.262, 2.981, 10.463], [8.956, 8.503, 7.936], [1.698, 0.036, 10.254], [0.483, 8.429, 11.716], [6.206, 2.278, 9.321], [4.578, 7.365, 8.317], [5.369, 8.294, 6.049], [9.338, 4.465, 5.569], [6.304, 8.892, 12.291], [8.583, 6.984, 5.658], [2.973, 9.179, 6.79], [0.816, 2.406, 10.502], [1.333, 9.26, 6.747], [5.412, 1.902, 7.964], [5.078, 4.725, 12.444], [9.041, 8.372, 6.314], [5.577, 10.193, 12.786], [1.845, 1.586, 6.646], [7.674, 8.766, 13.145], [5.596, 4.886, 7.69], [5.857, 3.254, 11.946], [5.822, 9.879, 9.665], [3.397, 1.702, 6.236], [7.721, 6.392, 16.953], [3.217, 5.222, 8.429], [0.969, 8.95, 8.304], [6.674, 5.241, 5.429], [5.71, 6.766, 22.815], [0.709, 1.798, 12.982], [9.666, 5.028, 23.188], [2.834, 8.401, 19.574], [5.485, 2.609, 15.271], [9.056, 0.676, 14.083], [1.608, 8.524, 23.236], [4.413, 8.515, 23.185], [1.927, 3.268, 21.412], [9.708, 3.28, 21.225], [4.05, 8.552, 15.114], [2.09, 7.884, 16.779], [1.609, 5.018, 23.23], [7.183, -0.23, 21.424], [5.709, -0.233, 22.812], [6.855, 8.52, 23.242], [2.435, 2.065, 15.832], [9.714, -0.229, 21.228], [6.44, 0.858, 15.654], [9.659, 1.531, 23.179], [1.933, -0.231, 21.42], [6.984, 3.82, 15.285], [4.464, 6.761, 21.227], [7.186, 6.774, 21.431], [0.775, 4.432, 17.138], [0.766, 5.875, 18.721], [0.069, 5.902, 15.765], [4.456, 3.266, 21.219], [1.603, 1.523, 23.23], [2.639, 0.11, 16.882], [3.086, -0.248, 18.872], [0.823, -0.434, 18.575], [3.535, 6.719, 15.588], [9.716, 6.785, 21.236], [9.553, 8.568, 15.114], [7.18, 3.275, 21.419], [3.047, 5.018, 21.702], [6.85, 1.52, 23.23], [8.298, 5.024, 21.715], [0.459, 3.272, 22.808], [2.83, 6.633, 18.577], [4.462, -0.238, 21.224], [0.978, 0.353, 15.08], [4.412, 5.011, 23.18], [9.404, -0.256, 19.052], [8.472, 1.46, 19.518], [9.51, 6.731, 19.162], [8.077, 3.347, 18.906], [4.408, 1.519, 23.178], [4.599, 7.068, 17.635], [3.952, 0.978, 14.748], [0.465, 6.774, 22.818], [0.46, -0.228, 22.813], [3.329, 4.912, 19.494], [3.049, 8.519, 21.707], [6.855, 5.017, 23.24], [8.293, 1.524, 21.705], [4.826, -0.527, 18.087], [9.665, 8.532, 23.199], [3.043, 1.52, 21.701], [2.638, 5.823, 13.949], [1.047, 3.576, 15.162], [8.559, 8.521, 19.597], [8.036, -0.32, 15.461], [9.156, -0.02, 17.04], [5.705, 3.268, 22.807], [0.822, 9.388, 16.639], [8.302, 8.524, 21.719], [1.934, 6.771, 21.424], [4.187, 3.208, 18.862], [1.856, 2.823, 17.562], [8.331, 5.198, 19.605], [3.274, 1.594, 19.588], [5.399, 7.476, 12.414], [3.202, 2.397, 12.248], [9.935, 7.906, 17.522], [7.168, 5.492, 15.385], [3.31, 4.264, 13.202], [6.133, 7.293, 16.855], [6.633, 8.841, 16.22], [6.15, 3.392, 18.576], [4.746, 10.054, 16.123], [3.708, 3.509, 14.717], [5.584, 6.251, 15.435], [8.979, 7.752, 13.591], [8.396, 6.395, 14.524], [9.415, 3.744, 17.551], [0.569, 5.143, 13.942], [4.306, 2.394, 16.928], [9.25, 7.057, 16.113], [4.24, 0.868, 12.985], [1.693, 4.195, 12.343], [2.674, 5.39, 16.894]]}, "run_times": ["melt and quench of 2 cells with the learned potential PET-MAD, 64 runs (165 atoms): 2,112 to 6,407 s each on 4 vCPUs (AMD EPYC, Intel Xeon).", "r²SCAN relaxation, 128 runs (165 atoms): 99 to 1,020 s each on 16 vCPUs (AMD EPYC, Intel Xeon).", "HSE06 single point, 3 runs (165 atoms): 383 to 416 s each on 16 vCPUs (AMD EPYC)."]}